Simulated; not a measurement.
{"formula": "LaIr", "space_group": "P6_3/mmc", "property": "relaxed structure and formation energy", "method": {"name": "r²SCAN", "program": "our DFT code", "known_error": "On alloys and other crystals with few anions or none in our tests, it missed measured formation enthalpies by 0.05 eV per atom and volumes by 1.5% on average. Its competing phases and elements may have used any of our builds. Put on one zero, their energies agreed within 0.13 meV per atom in nine of ten, but about one magnetic run in fifty ended in another state."}, "notes": ["A learned potential took the relaxation's first steps, and DFT finished it. No distortion of lower symmetry was looked for, except any that an order of spins or orbitals brings, so the crystal may be unstable against one.", "The values with spin–orbit coupling rest on a further run, with no atom moved. All the others leave it out. In our tests on six compounds, our DFT code and VASP differed by 0.01 eV per atom on average in the coupling's effect on the formation energy.", "The hull is built from a list of measured and predicted phases of these elements, in the same method. Most of those were relaxed by a learned potential and then loosely by DFT, which in a few left the potential's cell as it was.", "In our tests the cohesive energies of 22 transition metals missed by 0.4 eV per atom on average, and a compound carries its elements' errors in proportion.", "The states at the Fermi level are averaged over about 0.1 eV.", "The formation energy is relative to double hcp La and fcc Ir."], "values": {"formation_energy_eV_per_atom": -0.8, "energy_above_hull_meV_per_atom": 0, "cohesive_energy_eV_per_atom": 6.33, "band_gap_eV": 0.0, "states_at_fermi_level_per_eV_per_atom": 0.35, "unenhanced_sommerfeld_coefficient_mJ_per_K2_per_mol_of_atoms": 0.84, "density_g_per_cm3": 10.96, "volume_Å3_per_atom": 25.08, "magnetic_order": "none", "formation_energy_with_spin_orbit_eV_per_atom": -0.756, "band_gap_with_spin_orbit_eV": 0.0, "states_at_fermi_level_with_spin_orbit_per_eV_per_atom": 0.32, "dimensions_of_bonding": 3, "is_polar": false, "nearest_neighbours_Å": {"Ir–Ir": 2.89, "La–Ir": 2.96}, "neighbours": {"La": "6 Ir at 2.96 Å and 6 La at 3.88 Å", "Ir": "2 Ir at 2.89 Å and 6 La at 2.96 Å"}, "lowest_mixture_of_other_formulas": [{"formula": "La4Ir3", "space_group": "I-43d", "share_of_atoms": 0.7, "formation_energy_eV_per_atom": -0.76, "structure_is_by_analogy": true}, {"formula": "LaIr2", "space_group": "Fd-3m", "share_of_atoms": 0.3, "formation_energy_eV_per_atom": -0.781, "structure_is_from": "the Materials Project"}], "energy_above_that_mixture_meV_per_atom": -34}, "structure": {"cell": {"a": 4.475, "c": 5.786}, "sites": [["La", "2c", "1/3", "2/3", 0.25], ["Ir", "2a", 0, 0, 0]], "relaxed_in": "r²SCAN", "before_relaxation": {"source": "a calculated one from the Alexandria database", "space_group": "P6_3/mmc", "cell": {"a": 4.496, "c": 5.79}, "sites": [["La", "2c", "1/3", "2/3", 0.25], ["Ir", "2a", 0, 0, 0]]}}, "notes_on_the_results": {"notes": ["Estimates put some other structures of this formula higher. They rest partly on a stored DFT result in our DFT code's r²SCAN+rVV10, shifted by a fit to the scale of our DFT code's r²SCAN, and partly on a structure that a learned potential relaxed, and DFT didn't. The nearest are in space groups Cmcm and Pm-3m, and are estimated to lie about 70 and 160 meV per atom higher.", "The relaxed crystal is itself among the listed phases, one from Alexandria.", "No lower state came from starting with parallel spins."]}, "run_times": {"relaxation_and_ground_state": ["The learned potential PET-MAD, first guess at the structure, which DFT may not use (4 atoms): 11 s on 4 vCPUs (AMD EPYC).", "Our DFT code, r²SCAN single point, 4 runs (4 atoms): from 4 s (100 k-points, spin-polarised) to 15 s (384 k-points, spin-polarised, light settings) on 4 vCPUs, summing to 30 s.", "Our DFT code, r²SCAN relaxation (4 atoms, 567 k-points, 5 steps): 9 s on 4 vCPUs (Intel Xeon 6975P-C).", "Our DFT code, r²SCAN relaxation (4 atoms, 2,700 k-points, 4 steps): 8 s on 16 vCPUs (AMD EPYC).", "Our DFT code, r²SCAN single point with band energies (4 atoms, 567 k-points, bands at 201 k-points): 19 s on 4 vCPUs (Intel Xeon).", "Our DFT code, r²SCAN single point with density of states (4 atoms, 1,690 k-points): 20 s on 4 vCPUs (AMD EPYC 7R32).", "Our DFT code, r²SCAN+SOC single point with density of states (4 atoms, 1,690 k-points): 9 s on 16 vCPUs (AMD EPYC).", "Together these used 10 vCPU-minutes."]}}